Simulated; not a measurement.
{"formula": "BaSi2O5", "space_group": "Pnma", "property": "point defect", "of": {"defect": "interstitial H"}, "method": {"name": "DD-RSH-CAM supercell at one k-point, with the atoms held where r²SCAN left them after a search in PBEsol, and corrected for its size", "program": "VASP 6.6.1, with our DFT code for the band gap and the permittivities, and pydefect 0.10.1 for the correction", "known_error": "Hydrogen's levels were 0.13 eV from measured ones on average in eight semiconductors, though in wide gaps it came out deep where a shallow state is also seen."}, "notes": ["Charges from +1 to −1 were calculated, in a supercell of 128 atoms whose images lie 12.0 Å apart. There, at one mean-value k-point, away from Γ, VASP relaxed eleven defect structures with PBEsol, and then, with r²SCAN, the best at each charge that the defect held. A relaxation stops, often at its first step in the second functional, once it is predicted to gain under 4 meV more in the first or 8 meV in the second, and that gain is counted. One that runs out of steps may have up to 50 meV left. The size correction (after Kumagai and Oba) uses a static permittivity of 6.4 to 8.4 by axis.", "Only its likeliest places were calculated, so a lower one may have been missed. Only the nearest neighbours are listed, so longer bonds may be left out.", "In our tests on nine oxides of Zn, Cd or main-group metals, DD-RSH-CAM's gap was always wider than the measured one, by 0.7 eV on average. So this gap may be too wide, and levels may lie nearer one edge or both than is given.", "The remaining notes are on the crystal's structure and ground state.", "The gap in r²SCAN is typically 20 to 30% too narrow, by our tests."], "structure": {"cell": {"a": 13.56, "b": 7.699, "c": 4.632}, "sites": [["Ba", "4c", 0.0437, 0.25, 0.2155], ["Si", "8d", 0.1834, 0.5481, 0.6378], ["O", "4c", 0.3383, 0.25, 0.0446], ["O", "8d", 0.0865, 0.0374, 0.7618], ["O", "8d", 0.219, 0.0541, 0.3458]], "relaxed_in": "r²SCAN", "starting_structure": "a measured one from the Crystallography Open Database"}, "values": {"host_band_gap_eV": 9.14, "stable_charges": [1, -1], "transition_levels": [{"charges": "+1/-1", "above_valence_band_eV": 6.36, "below_conduction_band_eV": 2.78}]}, "ground_state": {"method": "r²SCAN", "program": "our DFT code", "energy_above_hull_meV_per_atom": 0, "magnetic_order": "none"}, "notes_on_the_results": {"notes": ["VASP then ran DD-RSH-CAM on three of the defect's structures and on the perfect cell, with the atoms held. Those are the states that were stable in r²SCAN or might become so, and the hybrid hasn't tested any other charge. The valence-band top is the perfect cell's highest level, moved by r²SCAN's step from its k-point to the true top, and the gap of 9.1 eV is DD-RSH-CAM's by our DFT code. DD-RSH-CAM's share of exact exchange falls from 100% at short range to 38% at long range, which is the inverse of the crystal's electronic permittivity, and is half way between at 0.3 Å.", "As the Fermi level rises through the gap, the defect's charge goes from +1 to −1. (+1/−1) lies 6.36 eV above the valence-band top and 2.78 eV below the conduction-band bottom. It takes more than one electron at once (negative U), and there the charge 0 lies 1.03 eV higher.", "Counting from the valence-band top, the study from r²SCAN's energies, in HSE06's gap of 6.6 eV, has (+1/−1) at 4.40 eV. That puts (+1/−1) 2.21 eV below HSE06's conduction-band bottom.", "At a charge of +1, it has 1 O at 1.08 Å. At a charge of −1, it has 1 Si at 1.61 Å."]}, "run_times": {"this_property": ["Our DFT code, r²SCAN DFPT permittivity and Born charges with their ground state (32 atoms, 24 k-points, further k-points of its own for the field's response): 22 s on 16 vCPUs (AMD EPYC).", "Our DFT code, RPA@r²SCAN dielectric matrix at one q-point with its ground state (32 atoms, 2 k-points, 2,018 empty bands, 150 eV screening cutoff): 91 s on 16 vCPUs (AMD EPYC).", "Our DFT code, DD-RSH-CAM single point (32 atoms, 18 k-points): 2.4 min on 16 vCPUs (AMD EPYC).", "Our DFT code, DD-RSH-CAM's screened stand-in single point with band energies (32 atoms, 18 k-points, bands at 1 k-point): 3.1 min on 16 vCPUs (AMD EPYC).", "Our DFT code, r²SCAN single point (32 atoms, 24 k-points): 16 s on 4 vCPUs (AMD EPYC).", "Our DFT code, HSE06 single point with band energies (32 atoms, 18 k-points, bands at 1 k-point): 2.4 min on 16 vCPUs (AMD EPYC).", "Our DFT code, r²SCAN single point with band energies (32 atoms, 48 k-points, bands at 4 k-points): 11 s on 16 vCPUs (AMD EPYC).", "Our DFT code, r²SCAN DFPT Γ-point phonons, permittivity and Born charges with their ground state (32 atoms, 24 k-points, further k-points of its own for the field's response): 73 s on 16 vCPUs (AMD EPYC).", "pydefect, finite-size charge corrections, 14 runs: 2 to 5 s each on 4 vCPUs, summing to 49 s.", "Its runs, timed or not, include those on the perfect crystal, and the semilocal search for the defect's structures."]}}